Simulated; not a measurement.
{"formula": "BaHf2N3", "space_group": "Immm", "property": "plasma frequency and Fermi velocity", "method": {"name": "r²SCAN", "program": "The DFT code and BoltzTraP2 26.3.1", "known_error": "In our tests on 28 metals, its plasma frequencies missed the measured ones by 13% in the median and were mostly too high, most of all in the magnets Fe and FeSn, at 1.7 and 2.6 times the measured."}, "notes": ["BoltzTraP2 interpolated the bands from 408 irreducible k-points. The sums over the Fermi surface are at 300 K, without spin–orbit coupling. The plasma frequency is Drude's, unscreened. All electrons are taken to have one mean free path λ, which isn't calculated. Correlations that make electrons heavier are left out."], "structure": {"cell": {"a": 3.714, "b": 4.447, "c": 11.172}, "sites": [["Ba", "2a", 0, 0, 0], ["Hf", "4i", 0, 0, 0.3142], ["N", "2c", 0.5, 0.5, 0], ["N", "4j", 0.5, 0, 0.2142]], "relaxed_in": "r²SCAN", "starting_structure": "a calculated one from the Alexandria database"}, "values": {"plasma_frequency_eV": 3.16, "rms_fermi_velocity_1e5_m_per_s": 4.73, "resistivity_times_mean_free_path_1e-16_ohm_m2": 24.4, "lowest_plasma_frequency_eV": 2.67, "highest_plasma_frequency_eV": 3.46, "resistivity_times_mean_free_path_along_best_axis_1e-16_ohm_m2": 19.8, "resistivity_times_mean_free_path_along_worst_axis_1e-16_ohm_m2": 33.1}, "ground_state": {"method": "r²SCAN", "program": "dft", "energy_above_hull_meV_per_atom": 40, "magnetic_order": "none"}, "notes_on_the_results": {"notes": ["The plasma frequency is 3.46 eV along a, 3.28 along b and 2.67 along c, with a root mean square of 3.16. On their own k-mesh, these sums have 0.26 states per eV and atom at the Fermi level.", "The resistivity times λ is 19.8 × 10⁻¹⁶ Ω m² along a, 23.8 along b and 33.1 along c, with a harmonic mean of 24.4."]}, "run_times": {"this_property": ["r²SCAN single point with band energies, 2 runs (6 atoms, 480 k-points): 14 s (bands at 162 k-points) and 18 s (bands at 320 k-points) on 4 vCPUs (AMD EPYC).", "r²SCAN single point with band energies (6 atoms, 480 k-points, bands at 408 k-points): 8 s on 16 vCPUs (AMD EPYC).", "BoltzTraP2, band interpolation and Boltzmann transport, 2 runs (6 atoms, 3 bands): 5 s (162 irreducible k-points) and 6 s (408 irreducible k-points) on 4 vCPUs (AMD EPYC).", "Together these used 5.0 vCPU-minutes."]}}